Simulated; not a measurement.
{"formula": "Pd2PtSb4", "space_group": "C2/m", "property": "Bader charges", "method": {"name": "r²SCAN, with Bader's analysis of the density", "program": "our DFT code", "known_error": "In our tests on over 100 crystals, our DFT code's and VASP's mean charges of an element differed by 0.01 e in the median, and by about 0.3 e at most, in perchlorates, where our DFT code's match a calculation with all the electrons."}, "notes": ["A Bader charge is not an oxidation state: in a salt it's usually smaller, and in an alloy it also counts how the atoms share the space.", "Our own script averages the atoms' charges, and gives any maximum of the density on a bond between two like atoms of a non-metal or metalloid to those atoms.", "Electrons between the atoms, as in an electride, count as an atom's unless the density has a maximum there.", "The values leave out spin–orbit coupling."], "structure": {"cell": {"a": 12.599, "b": 4.12, "c": 6.881, "beta": 119.72}, "sites": [["Pd", "4i", 0.2686, 0, 0.2919], ["Pt", "2a", 0, 0, 0], ["Sb", "4i", 0.1084, 0, 0.4565], ["Sb", "4i", 0.3645, 0, 0.0168]], "relaxed_in": "r²SCAN", "starting_structure": "a calculated one from the Alexandria database"}, "values": {"mean_charges_e": {"Pd": -0.45, "Pt": -0.84, "Sb": 0.43}, "mean_basin_volumes_Å3": {"Pd": 19.4, "Pt": 21.6, "Sb": 23.7}}, "ground_state": {"method": "r²SCAN", "program": "our DFT code", "energy_above_hull_meV_per_atom": 84, "magnetic_order": "none"}, "run_times": {"this_property": ["Our DFT code, r²SCAN single point with Bader charges (7 atoms, 560 k-points): 38 s on 4 vCPUs (AMD EPYC)."]}}